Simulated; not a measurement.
{"formula": "WSi2", "space_group": "P6_222", "property": "point defect", "of": {"defect": "As on Si's site"}, "method": {"name": "r²SCAN supercell at one k-point, searched from several starting structures in PBEsol, corrected for its size, and set against HSE06's band edges", "program": "VASP 6.6.1, with our DFT code for the band edges and the permittivity, and pydefect 0.10.1 for the correction", "known_error": "Twenty donors' levels were 0.15 eV from measured ones on average, but the seven deeper than 0.1 eV were 0.4 off and the worst 1.4; formation energies were 0.5 eV off for Schottky and Frenkel pairs, nearly all in halides, and a like calculation of neutral oxygen vacancies was 0.8 eV off."}, "notes": ["Charges from +1 to −1 were calculated, in a supercell of 72 atoms whose images lie 10.3 Å apart. There, at one mean-value k-point, away from Γ, VASP relaxed eight defect structures with PBEsol, and then, with r²SCAN, the best at each charge that the defect held. A relaxation stops, often at its first step in the second functional, once it is predicted to gain under 4 meV more in the first or 8 meV in the second, and that gain is counted. One that runs out of steps may have up to 50 meV left. The size correction (after Kumagai and Oba) uses a static permittivity of 48 to 52 by axis.", "A DX centre isn't ruled out, since the search has missed that deep state of charge −1 in other such donors. Only the nearest neighbours are listed, so longer bonds may be left out.", "The remaining notes are on the crystal's structure and ground state.", "A real form can lie above another if it is made at high pressure or temperature. DFT can also misrank two forms, as r²SCAN puts rutile above anatase, and hcp Co above bcc.", "In an intermetallic compound, boride, carbide or silicide of a transition metal, the gap in r²SCAN can be too wide as well as too narrow."], "caution": "Some of these results are doubtful; see the notes after them.", "structure": {"cell": {"a": 4.58, "c": 6.609}, "sites": [["W", "3c", 0.5, 0, 0], ["Si", "6i", 0.1636, 0.3272, 0]], "relaxed_in": "r²SCAN", "starting_structure": "a calculated one from the Materials Project"}, "values": {"host_band_gap_eV": 0.44, "stable_charges": [1, 0], "transition_levels": [{"charges": "+1/0", "above_valence_band_eV": 0.44, "below_conduction_band_eV": 0.0, "kind": "shallow donor"}], "formation_energy_with_fermi_level_at_valence_band_top_eV": {"+1": 1.75, "0": 2.18}, "formation_energy_with_fermi_level_in_mid_gap_eV": 1.97, "growth_for_these_energies": {"favours_the_defect": "most", "chemical_potentials_from_elements_at_0_K_eV": {"As": -0.12, "Si": -0.13}, "in_equilibrium_with": ["solid W₃Si₄ from Alexandria", "solid SiAs (structure by analogy)"]}}, "ground_state": {"method": "r²SCAN", "program": "our DFT code", "energy_above_hull_meV_per_atom": 72, "magnetic_order": "none"}, "notes_on_the_results": {"notes": ["Aligned by the mean electrostatic potential, HSE06's valence-band top lies 0.16 eV below r²SCAN's, and its conduction-band bottom 0.13 eV above r²SCAN's, whose gap is 0.15 eV with the supercell's settings. These values leave out spin–orbit coupling, which narrows the ground state's gap by 0.02 eV. Unless it is said below, a deep level stays put while those edges move, so its depth changes by that edge's shift.", "The level (+1/0) is shallow: no deeper state of its electron was found by a search that began in PBEsol, and a hydrogen-like model with a calculated band mass of 0.38 free-electron masses binds it by under 0.01 eV.", "At a charge of +1, it has 5 W at 2.57 to 2.68 Å and 5 Si at 2.62 to 2.74 Å, where Si had 5 Si at 2.56 to 2.67 Å and 5 W at 2.58 to 2.67 Å.", "With the Fermi level at the valence-band top, the formation energy is 2.91 eV at a charge of −1. By these runs that charge is never stable, and in a larger cell the defect may not keep it.", "The remaining notes are on the crystal's structure and ground state.", "The crystal lies 72 meV per atom above another structure of this formula, a measured one (COD 1532195) in space group I4/mmm."]}, "run_times": {"this_property": ["Our DFT code, r²SCAN single point (9 atoms, 100 k-points): 5 s on 4 vCPUs (AMD EPYC).", "Our DFT code, HSE06 single point with band energies (9 atoms, 144 k-points, bands at 3 k-points): 39 s on 16 vCPUs (AMD EPYC).", "Our DFT code, r²SCAN single point with band energies (9 atoms, 245 k-points, bands at 4 k-points): 7 s on 4 vCPUs (AMD EPYC).", "Our DFT code, r²SCAN DFPT Γ-point phonons, permittivity and Born charges with their ground state (9 atoms, 245 k-points, 700-point k-mesh for the density and further k-points of its own for the field's response): 25 s on 16 vCPUs (AMD EPYC).", "pydefect, finite-size charge corrections, 8 runs: 2 to 3 s each on 4 vCPUs, summing to 17 s.", "Its runs, timed or not, include those on the perfect crystal, and any on an element, but not those behind its hull of competing phases."]}}